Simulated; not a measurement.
{"formula": "C17H14O5S", "space_group": "P-1", "property": "band gap", "method": {"name": "HSE06, without phonons or spin–orbit coupling, but for the values that name the coupling", "program": "dft", "known_error": ""}, "notes": ["HSE06's band edges were sought on its k-mesh, at points where the ground state's bands lie at or near their edges, and where its own levels pointed to a narrower gap. So a place that symmetry doesn't fix is usually taken from those bands, and is only rough.", "Coordinates of k are in the reciprocal axes of the conventional cell."], "values": {"band_gap_eV": 3.71, "gap_type": "indirect", "valence_top_at": "zone-boundary point k = (0, 0.5, 0.5)", "conduction_bottom_at": "Γ", "least_direct_gap_eV": 3.83, "least_direct_gap_at": "near k = (0.05, 0.23, 0.08)", "band_gap_with_spin_orbit_eV": 3.71}, "structure": {"cell": {"a": 7.301, "b": 8.019, "c": 13.102, "alpha": 88.87, "beta": 86.56, "gamma": 75.82}, "sites": [["C", "2i", 0.0183, 0.22, 0.3414], ["C", "2i", 0.0116, 0.2803, 0.6291], ["C", "2i", 0.0445, 0.7173, 0.5529], ["C", "2i", 0.0644, 0.2073, 0.5321], ["C", "2i", 0.1166, 0.2223, 0.7135], ["C", "2i", 0.1347, 0.7916, 0.9753], ["C", "2i", 0.1986, 0.5851, 0.5341], ["C", "2i", 0.2231, 0.0674, 0.5225], ["C", "2i", 0.2545, 0.5147, 0.434], ["C", "2i", 0.2521, 0.469, 0.9914], ["C", "2i", 0.2489, 0.6212, 0.9366], ["C", "2i", 0.2744, 0.0868, 0.6992], ["C", "2i", 0.328, 0.0056, 0.6055], ["C", "2i", 0.3513, 0.3107, 0.9529], ["C", "2i", 0.353, 0.6114, 0.8429], ["C", "2i", 0.4477, 0.3053, 0.8575], ["C", "2i", 0.4508, 0.4545, 0.8022], ["H", "2i", 0.0263, 0.0829, 0.3345], ["H", "2i", 0.0012, 0.8294, 0.937], ["H", "2i", 0.0771, 0.7088, 0.7139], ["H", "2i", 0.0762, 0.2829, 0.7873], ["H", "2i", 0.1006, 0.7886, 0.0574], ["H", "2i", 0.1609, 0.2363, 0.3222], ["H", "2i", 0.1766, 0.4746, 0.0656], ["H", "2i", 0.21, 0.892, 0.9597], ["H", "2i", 0.2638, 0.0065, 0.4488], ["H", "2i", 0.2869, 0.5246, 0.5946], ["H", "2i", 0.3542, 0.1938, 0.9963], ["H", "2i", 0.3583, 0.7284, 0.8011], ["H", "2i", 0.4482, 0.8953, 0.5989], ["H", "2i", 0.4709, 0.551, 0.2708], ["O", "2i", 0.1418, 0.5862, 0.355], ["O", "2i", 0.3416, 0.0095, 0.1231], ["O", "2i", 0.3502, 0.8662, 0.2935], ["O", "2i", 0.3886, 0.3959, 0.4111], ["O", "2i", 0.3811, 0.0243, 0.783], ["S", "2i", 0.4412, 0.8934, 0.1969]], "relaxed_in": "r²SCAN+rVV10", "starting_structure": "a measured one from the Crystallography Open Database"}, "ground_state": {"method": "r²SCAN+rVV10", "program": "dft", "energy_above_hull_meV_per_atom": 222, "band_gap_eV": 3.01, "magnetic_order": "none"}, "notes_on_the_results": {"notes": ["Spin–orbit coupling doesn't change the gap in r²SCAN on this structure, and so is taken not to change HSE06's."]}, "run_times": {"this_property": ["HSE06 single point with band energies (74 atoms, 8 k-points, bands at 5 k-points): 20 s on 32 vCPUs (AMD EPYC).", "r²SCAN single point, 2 runs (74 atoms): 13 s (18 k-points) and 19 s (60 k-points) on 16 vCPUs (AMD EPYC).", "r²SCAN single point with band energies, 3 runs (74 atoms, 18 k-points): from 21 s (bands at 30 k-points) to 85 s (bands at 65 k-points) on 16 vCPUs, summing to 2.4 min.", "r²SCAN+SOC single point with band energies (74 atoms, 18 k-points, with a search for the band edges over many further k-points): 37 s on 16 vCPUs (AMD EPYC).", "Together these used 67 vCPU-minutes.", "Of these, the runs added for a study of the band edges with spin–orbit coupling (methods run: r²SCAN, r²SCAN+SOC) used 56 vCPU-minutes.", "A calculation may also rest on runs that weren't added for it."]}}